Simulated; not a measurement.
{"formula": "Sc3Pd2Pt", "space_group": "P-3m1", "property": "plasma frequency and Fermi velocity", "method": {"name": "r²SCAN", "program": "The DFT code and BoltzTraP2 26.3.1", "known_error": "In our tests on 28 metals, its plasma frequencies missed the measured ones by 13% in the median and were mostly too high, most of all in the magnets Fe and FeSn, at 1.7 and 2.6 times the measured."}, "notes": ["BoltzTraP2 interpolated the bands from 5439 irreducible k-points. The sums over the Fermi surface are at 300 K, without spin–orbit coupling. The plasma frequency is Drude's, unscreened. All electrons are taken to have one mean free path λ, which isn't calculated. Correlations that make electrons heavier are left out."], "structure": {"cell": {"a": 4.651, "c": 11.393}, "sites": [["Sc", "2c", 0, 0, 0.2489], ["Sc", "2d", "1/3", "2/3", 0.0836], ["Sc", "2d", "1/3", "2/3", 0.5847], ["Pd", "1a", 0, 0, 0], ["Pd", "1b", 0, 0, 0.5], ["Pd", "2d", "1/3", "2/3", 0.3354], ["Pt", "2d", "1/3", "2/3", 0.8351]], "relaxed_in": "r²SCAN", "starting_structure": "a calculated one from the Alexandria database"}, "values": {"plasma_frequency_eV": 5.37, "rms_fermi_velocity_1e5_m_per_s": 5.76, "resistivity_times_mean_free_path_1e-16_ohm_m2": 10.2, "lowest_plasma_frequency_eV": 5.27, "highest_plasma_frequency_eV": 5.42, "resistivity_times_mean_free_path_along_best_axis_1e-16_ohm_m2": 10.0, "resistivity_times_mean_free_path_along_worst_axis_1e-16_ohm_m2": 10.7}, "ground_state": {"method": "r²SCAN", "program": "dft", "energy_above_hull_meV_per_atom": 0, "magnetic_order": "none"}, "notes_on_the_results": {"notes": ["The plasma frequency is 5.42 eV in the ab plane and 5.27 along c, with a root mean square of 5.37. On their own k-mesh, these sums have 0.59 states per eV and atom at the Fermi level.", "The resistivity times λ is 10.0 × 10⁻¹⁶ Ω m² in the ab plane and 10.7 along c, with a harmonic mean of 10.2."]}, "run_times": {"this_property": ["r²SCAN single point with band energies (12 atoms, 243 k-points, bands at 50 k-points): 24 s on 4 vCPUs (AMD EPYC).", "r²SCAN single point with band energies, 16 runs (12 atoms, 243 k-points): from 12 s (bands at 119 k-points) to 51 s (bands at 907 k-points) on 16 vCPUs (AMD EPYC), summing to 7.0 min.", "BoltzTraP2, band interpolation and Boltzmann transport, 5 runs (12 atoms, 7 bands): from 3 s (50 irreducible k-points) to 23 s (1,791 irreducible k-points) on 4 vCPUs (AMD EPYC), summing to 44 s.", "BoltzTraP2, band interpolation and Boltzmann transport (12 atoms, 7 bands, 5,439 irreducible k-points): 2.5 min on 32 vCPUs (AMD EPYC).", "Together these used 3.3 vCPU-hours."]}}